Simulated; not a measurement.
{"formula": "TlCuNpTe3", "space_group": "Cmcm", "property": "magnetic ground state among collinear orders", "method": {"name": "r²SCAN+rVV10", "program": "dft", "known_error": "On compounds of Ce, Yb and the actinides in our tests, it told rightly whether a magnet has a net moment or is an antiferromagnet in 29 of 41, and gave moments to 30 of 43 that have no magnetic order."}, "notes": ["The moments are spins alone, and a site's is that within a sphere whose radius is about 0.4 of its atom's shortest bond.", "The values with spin–orbit coupling rest on a further run, with no atom moved and the spins started along c. All the others leave it out. A small change in an actinide's spin doesn't show that the coupling matters little.", "A partly filled 5f shell has several states in r²SCAN, and a calculation can end in one that is up to 0.1 eV per atom above the lowest, with another gap and another ranking of the magnetic orders.", "The moments on neptunium are the spins alone, without the orbital moment, which opposes the spin and is usually as large or larger. The real moments on neptunium, and their order, may be quite different, or they may vanish.", "The fillings of the 5f orbitals in these states weren't compared, so some of the difference between them may not be a coupling of the spins.", "With moments on an open 5f shell, the gap in r²SCAN+rVV10 was typically one to two thirds of HSE06's in our tests, both without spin–orbit coupling, which may narrow them."], "caution": "Some of these results are doubtful; see the notes after them.", "structure": {"cell": {"a": 4.29, "b": 15.106, "c": 11.3}, "sites": [["Tl", "4c", 0, 0.2486, 0.25], ["Cu", "4c", 0, 0.5332, 0.25], ["Np", "4a", 0, 0, 0], ["Te", "4c", 0, 0.9298, 0.25], ["Te", "8f", 0, 0.3643, 0.564]], "relaxed_in": "r²SCAN+rVV10", "starting_structure": "a calculated one from the Open Quantum Materials Database"}, "values": {"magnetic_order": "antiferromagnetic", "kind_of_order_is_decided_in_this_method": true, "net_moment_μB_per_formula_unit": 0.0, "site_moments_μB": {"Np": [3.35, -3.35]}, "with_spin_orbit": {"sizes_of_spin_moments_μB": {"Np": 3.16}}, "without_it_on_the_same_k_points": {"sizes_of_spin_moments_μB": {"Np": 3.35}}, "list_of_orders": [{"order": "the ground state's order (spins opposed in all of the Np–Np pairs at 4.27 Å, all at 5.70 Å and half at 7.84 Å)", "energy_meV_per_magnetic_atom": -38}, {"order": "spins opposed in none of the Np–Np pairs at 4.27 Å, none at 5.70 Å and all at 7.84 Å", "energy_meV_per_magnetic_atom": -5.8}, {"order": "spins opposed in none of the Np–Np pairs at 4.27 Å, half at 5.70 Å and all at 7.84 Å", "energy_meV_per_magnetic_atom": -3.3}, {"order": "parallel spins", "energy_meV_per_magnetic_atom": 0}]}, "ground_state": {"method": "r²SCAN+rVV10", "program": "dft", "energy_above_hull_meV_per_atom": 7}, "notes_on_the_results": {"notes": ["By their coarse meshes of k-points, the list's energies can be several meV off.", "Spins are opposed in all of the Np–Np pairs at 4.29 Å and in all at 5.65 Å. The spins form alternating (112) layers, 3.3 Å apart.", "This is the lowest state found from nine collinear starts. The list's distances and energies, per Np, are from rougher runs with fewer k-points, on the structure relaxed from parallel spins. With the two compared states relaxed and with the full k-points, this state lies 42 meV per Np below parallel spins. The list leaves out further states, from +1.0 up. In the list, the states at −5.8, −3.3 and 0 are metals.", "The ground state's band edges weren't searched for again with spin–orbit coupling, so its gap with that may be too wide."]}}